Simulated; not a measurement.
{"title": "Si₃H₈(g) → SiH(SiH₃)₂* + H*, at neighbouring atoms of two dimers in one row (bare Ge and bare Ge) on Ge(001)-2×1", "sort": "dissociative adsorption", "process": "epitaxy on Ge from the vapour, or its doping, pretreatment or contamination", "equation": "Si₃H₈(g) → SiH(SiH₃)₂* + H*", "surface": "Ge(001)-2×1: rows of dimers, eight to a cell. It is clean. The site is neighbouring atoms of two dimers in one row (Ge and Ge), which are bare. In the equation, * marks a group on the surface.", "molecules": ["trisilane"], "series": [{"series": "dissociative adsorption, as the reaction changes (crystal: Ge; face: (001)-2×1; cover of the other sites: none; at neighbouring atoms of two dimers in one row (bare Ge and bare Ge))", "what_changes": "the reaction", "here": "Si₃H₈(g) → SiH(SiH₃)₂* + H*"}, {"series": "dissociative adsorption, as the crystal changes (reaction: Si₃H₈(g) → SiH(SiH₃)₂* + H*; face: (001)-2×1; cover of the other sites: none; site: neighbouring atoms of two dimers in one row)", "what_changes": "the crystal", "here": "Ge, at neighbouring atoms of two dimers in one row (bare Ge and bare Ge)"}, {"series": "dissociative adsorption, as the site changes (reaction: Si₃H₈(g) → SiH(SiH₃)₂* + H*; crystal: Ge; face: (001)-2×1; cover of the other sites: none)", "what_changes": "the site", "here": "at neighbouring atoms of two dimers in one row (bare Ge and bare Ge)"}, {"series": "dissociative adsorption, as the site's atoms change (reaction: Si₃H₈(g) → SiH(SiH₃)₂* + H*; crystal: Ge; face: (001)-2×1; cover of the other sites: none; site: neighbouring atoms of two dimers in one row)", "what_changes": "the site's atoms", "here": "at neighbouring atoms of two dimers in one row (bare Ge and bare Ge)"}], "method": {"slab": "The slab has 7 atomic layers, and was built at the bulk's r²SCAN+rVV10 lattice constants. Its lowest two layers are held, as is the underside's ending of H. The top's reconstruction and cover were chosen, and weren't tested against others. For this record DFT relaxed all but the 64 held atoms of the slab's 144 (Ge₁₁₂H₃₂), in a periodic cell of 16.00 by 16.00 Å at 90° (2.56 nm²) that is 27.5 Å high.", "dft": "Plane-wave PAW DFT in our DFT code, with a cutoff of 510 eV (around which the plane waves fade out), the single k-point (0.25, 0.25), Gaussian smearing of 0.02 eV and a dipole correction. Each gas is one molecule in a box, at the same cutoff. Structures were converged on r²SCAN+rVV10's own forces, to 0.03 eV/Å unless a doubt says otherwise, by our optimiser, in which a learned potential only chooses the next point. Each energy is then a single point with a search for lower electronic states, magnetic ones included. The values in HSE06-D3(BJ), rev-vdW-DF2 and RPBE are such single points on r²SCAN+rVV10's structures, and not those methods' own minima or saddles. RPBE has no dispersion term, so can put a state that dispersion binds, as it does a large adsorbed molecule, far too high.", "search": "Paths were searched with the potential PET-MAD (PET-MAD-S 1.6, learned from r²SCAN without spin), with D3(BJ) added. From 2 choices of reacting atoms it relaxed 112 poses with the bonds half made, tried to climb from 16 of them to saddles, and drove the bonds from 10 other starts, and found 10 paths, repeats included. 4 of the lowest paths were then tried in DFT. The record gives one that runs downhill from the gas if there is one, and otherwise the lowest, preferring those without side reactions. Each saddle has a negative curvature in DFT, and was followed down on both sides. A lower path, or another reaction altogether, may exist. Any barrier between the gas and the path's start wasn't searched for in DFT.", "zero_point_terms": "They are harmonic, from the vibrations of 18 atoms at and around the reacting bonds, with all the others held. Each is for r²SCAN+rVV10's own states, and needn't suit a method whose value is between others.", "warnings": "The optimiser's points go through the program's interface for dynamics, which can warn of a trajectory's energy whenever the search jumps to an unrelated structure. A real change of electronic state at a given structure shows against its single point, and is then listed as a doubt."}, "known_errors": ["This sort of step missed our check against measurements. Against 3 measured activation energies of hydrides' and HCl's sticking on Si(001) and Ge(001), with zero-point terms added and the lowest of our mechanisms for each, r²SCAN+rVV10 was off by 0.33 eV on average (98% of their mean size), and too low in each. On the same structures the error was 0.26 eV (77%) in HSE06-D3(BJ), 0.21 eV (62%) in rev-vdW-DF2, 0.19 eV (57%) in RPBE. An apparent activation energy of sticking is only a rough measure of the saddle's energy from the gas.", "In 94 random steps of this kind, a second search with two to four times the tries found a path more than 0.1 eV lower, or one with no barrier, in 6, where barriers averaged 1.0 eV. Six slower ones hadn't ended, and neither search can find a mechanism that wasn't among its routes.", "On our structures, mostly of non-metals, VASP's single points repeated 133 of r²SCAN+rVV10's barriers to 0.008 eV on average (1% of their mean size), and 159 reaction energies to 0.012 eV (1%). A finer k-mesh moved such values by under 0.01 eV on average (under 1%), and by 0.17 eV at most.", "Energies are electronic ones, extrapolated to no smearing, with no zero-point, thermal or entropy terms and no spin–orbit coupling. They hold for this slab and coverage, and the slab's size wasn't varied for this case."], "doubts": ["Some of these results are doubtful; see the notes after them."], "reacting_bonds": {"site_and_mechanism": "SiH(SiH₃)₂ goes to a surface Ge atom and H to the other", "bonds_to_form": ["Si145–Ge15", "H154–Ge11"], "bonds_to_break": ["Si145–H154"]}, "outcome": "One saddle was found on the path.", "values": [{"quantity": "barrier", "definition": "The energy of the saddle less that of the adsorbed complex. The path itself starts 0.22 eV above the latter, and no barrier between those two was calculated.", "eV": {"r²SCAN+rVV10": 0.57, "HSE06-D3(BJ)": 0.82, "rev-vdW-DF2": 0.6, "RPBE": 0.24}, "agreement": "The slab's 3 methods with dispersion span 0.25 eV, or 44% of r²SCAN+rVV10's value.", "zero_point_term_to_add_eV": {"r²SCAN+rVV10": -0.08}}, {"quantity": "saddle's energy from the gas", "definition": "The energy of the saddle less that of the reactants apart. It's negative where the saddle lies below the gas's level.", "eV": {"r²SCAN+rVV10": -0.19, "HSE06-D3(BJ)": -0.25, "rev-vdW-DF2": -0.03, "RPBE": 0.73}, "agreement": "The slab's 3 methods with dispersion agree on the sign, and span 0.22 eV, or 116% of r²SCAN+rVV10's value. RPBE, without dispersion, has the opposite sign to r²SCAN+rVV10.", "zero_point_term_to_add_eV": {"r²SCAN+rVV10": -0.07}}, {"quantity": "reverse barrier", "definition": "The energy of the saddle less that of the path's end.", "eV": {"r²SCAN+rVV10": 1.56, "HSE06-D3(BJ)": 1.69, "rev-vdW-DF2": 1.38, "RPBE": 1.33}, "agreement": "The slab's 3 methods with dispersion span 0.31 eV, or 20% of r²SCAN+rVV10's value.", "zero_point_term_to_add_eV": {"r²SCAN+rVV10": -0.08}}, {"quantity": "largest rise", "definition": "Each method's own largest rise from one state to a later one, between the reactants and the products, among the states that it calculated. In r²SCAN+rVV10 it's from the adsorbed complex to the saddle.", "eV": {"r²SCAN+rVV10": 0.57, "HSE06-D3(BJ)": 0.82, "rev-vdW-DF2": 0.6, "RPBE": 0.73}, "agreement": "The slab's 3 methods with dispersion span 0.25 eV, or 44% of r²SCAN+rVV10's value.", "zero_point_term_to_add_eV": {"r²SCAN+rVV10": -0.08}}, {"quantity": "adsorption energy", "definition": "The energy of the adsorbed complex less that of the reactants apart. It's negative where the gas binds, before it reacts. Only places near the reacting sites were searched.", "eV": {"r²SCAN+rVV10": -0.75, "HSE06-D3(BJ)": -1.07, "rev-vdW-DF2": -0.63, "RPBE": 0.49}, "agreement": "The slab's 3 methods with dispersion agree on the sign, and span 0.44 eV, or 59% of r²SCAN+rVV10's value. RPBE, without dispersion, has the opposite sign to r²SCAN+rVV10.", "zero_point_term_to_add_eV": {"r²SCAN+rVV10": 0.01}}, {"quantity": "reaction energy", "definition": "The energy of the path's end less that of the reactants apart. It's negative where the step releases energy. The product is the minimum in which this path ends, and may not be the lowest.", "eV": {"r²SCAN+rVV10": -1.75, "HSE06-D3(BJ)": -1.95, "rev-vdW-DF2": -1.41, "RPBE": -0.6}, "agreement": "The slab's 3 methods with dispersion agree on the sign, and span 0.54 eV, or 31% of r²SCAN+rVV10's value. RPBE, without dispersion, has the same sign as r²SCAN+rVV10.", "zero_point_term_to_add_eV": {"r²SCAN+rVV10": 0.02}}, {"quantity": "reaction energy to the lowest product found", "definition": "The same equation's energy, to the lowest product of a separate search over sites and conformers, which a learned potential proposed and DFT relaxed. No path to that product was calculated. This case's series take this value. Its route or site, before it relaxed: SiH(SiH₃)₂ goes to a surface Ge atom and H to the other. In it Ge11 is bonded to H154, Ge27, Ge23 and Ge12; Ge15 is bonded to Si145, Ge31, Ge27 and Ge16; Si145 is bonded to H155, Si146, Si150 and Ge15; H154 is bonded to Ge11. It's the lower of the two in r²SCAN+rVV10, but in RPBE the product of the plain reaction energy lies lower.", "eV": {"r²SCAN+rVV10": -1.85, "HSE06-D3(BJ)": -2.07, "rev-vdW-DF2": -1.47, "RPBE": -0.48}, "agreement": "The slab's 3 methods with dispersion agree on the sign, and span 0.60 eV, or 32% of r²SCAN+rVV10's value. RPBE, without dispersion, has the same sign as r²SCAN+rVV10."}], "rate_constants": {"about": "log₁₀ of rates in s⁻¹ over one saddle at one site, by harmonic transition-state theory. Each takes its method's energies, and r²SCAN+rVV10's quantum vibrations of the atoms that the zero-point terms cover, with those under 50 cm⁻¹ raised to that. The spread is that of the methods with dispersion. It isn't the whole error, since tunnelling, other paths, anharmonic motion and the other atoms' entropy are left out. None is given where a barrier is too low for the theory, or from a molecule that the method binds by under 3kT. They haven't been checked against measurements, and aren't rates of growth or etching.", "tables": [{"of": "From the gas over the saddle. It's for a free site and an ideal gas at 1 Torr, and holds while adsorbed molecules mostly desorb again. None is given where they would mostly fill the site.", "rates": [{"celsius": 300, "log10_per_second": {"r²SCAN+rVV10": 1.8, "HSE06-D3(BJ)": 2.4, "rev-vdW-DF2": 0.4, "RPBE": -6.3}, "spread_in_decades": 2.0}, {"celsius": 400, "log10_per_second": {"r²SCAN+rVV10": 1.5, "HSE06-D3(BJ)": 2.0, "rev-vdW-DF2": 0.4, "RPBE": -5.3}, "spread_in_decades": 1.6}, {"celsius": 500, "log10_per_second": {"r²SCAN+rVV10": 1.4, "HSE06-D3(BJ)": 1.8, "rev-vdW-DF2": 0.4, "RPBE": -4.6}, "spread_in_decades": 1.4}]}, {"of": "From the adsorbed complex over the saddle. The molecule can desorb instead, so this doesn't rank gases by how readily they react.", "rates": [{"celsius": 300, "log10_per_second": {"r²SCAN+rVV10": 7.9, "HSE06-D3(BJ)": 5.7, "rev-vdW-DF2": 7.6, "RPBE": null}, "spread_in_decades": 2.2}, {"celsius": 400, "log10_per_second": {"r²SCAN+rVV10": 8.5, "HSE06-D3(BJ)": 6.7, "rev-vdW-DF2": 8.3, "RPBE": null}, "spread_in_decades": 1.8}, {"celsius": 500, "log10_per_second": {"r²SCAN+rVV10": 9.0, "HSE06-D3(BJ)": 7.4, "rev-vdW-DF2": 8.8, "RPBE": null}, "spread_in_decades": 1.6}]}, {"of": "Backwards from the path's end over the saddle.", "rates": [{"celsius": 300, "log10_per_second": {"r²SCAN+rVV10": -0.9, "HSE06-D3(BJ)": -2.0, "rev-vdW-DF2": 0.8, "RPBE": 1.2}, "spread_in_decades": 2.8}, {"celsius": 400, "log10_per_second": {"r²SCAN+rVV10": 1.1, "HSE06-D3(BJ)": 0.1, "rev-vdW-DF2": 2.5, "RPBE": 2.8}, "spread_in_decades": 2.4}, {"celsius": 500, "log10_per_second": {"r²SCAN+rVV10": 2.5, "HSE06-D3(BJ)": 1.7, "rev-vdW-DF2": 3.7, "RPBE": 4.1}, "spread_in_decades": 2.0}]}]}, "notes": ["HSE06-D3(BJ)'s values are less sure, since the program warned of the saddle (dispersion reference change)."], "states": {"about": "All of these are r²SCAN+rVV10's, unless a key names another method. An atom's number is its place in the cell, and a bonded neighbour is any atom within about 1.3 times the sum of the covalent radii, which at a saddle can be a mere contact. Energies count from the surface before the step, with any arriving gas far away. An imaginary wavenumber is from DFT's curvature along a direction that the optimiser's model gave, so its size is a lower limit. Stiff vibrations are the harmonic ones above 1300 cm⁻¹, of the atoms around the reacting bonds alone. Bader's charges are left out where their basins were doubtful, and on a slab with covalent bonds between like atoms, where their signs can mislead. Löwdin's are on another scale, and are too positive by the electrons that their orbitals miss, as their mean shows. A slab's gap and edges are those of the whole thin slab at its k-points, surface states and underside included, so they aren't the material's own. Those points omit Γ, so they can overstate even the slab's gap, and serve only to compare states. Where a molecule has no bound empty level, its LUMO is a state of its box. The dipole is the whole cell's, and is positive where its positive end is on top.", "in_order": [{"state": "the surface before the step", "is": "a minimum", "bonded_neighbours_Å": {"Ge11": "Ge27 2.44, Ge23 2.44, Ge12 2.53", "Ge15": "Ge27 2.53, Ge16 2.53, Ge31 2.53"}, "loewdin_charges_e": {"Ge11": 0.2, "Ge15": -0.09, "mean of all atoms": 0.03}, "gap_eV": {"r²SCAN+rVV10": 0.72, "HSE06-D3(BJ)": 1.07}, "band_edges_from_the_vacuum_eV": {"r²SCAN+rVV10": {"highest_filled": -5.14, "lowest_empty": -4.41}, "HSE06-D3(BJ)": {"highest_filled": -5.23, "lowest_empty": -4.15}}, "dipole_e_Å": -0.1}, {"state": "the arriving gas", "is": "a molecule of Si₃H₈", "lengths_Å": {"Si145–H154": 1.49}, "stiff_vibrations_per_cm": [2191, 2198, 2209, 2213, 2217, 2218, 2220, 2222], "bonded_neighbours_Å": {"Si145": "H155 1.49, H154 1.49, Si146 2.34, Si150 2.34", "H154": "Si145 1.49"}, "loewdin_charges_e": {"Si145": 0.24, "H154": -0.06, "mean of all atoms": 0.05}, "homo_lumo_gap_eV": {"r²SCAN+rVV10": 6.35, "HSE06-D3(BJ)": 6.88}}, {"state": "the adsorbed complex", "is": "a minimum off the path, the lowest that was found with the gas whole, which may lie at another site", "energy_eV": -0.75, "lengths_Å": {"Si145–H154": 1.62, "H154–Ge11": 1.85, "Si145–Ge11": 3.06}, "stiff_vibrations_per_cm": [1466, 2191, 2193, 2211, 2217, 2220, 2225, 2227], "bonded_neighbours_Å": {"Ge11": "H154 1.85, Ge23 2.47, Ge27 2.47, Ge12 2.60", "Si145": "H155 1.48, H154 1.62, Si146 2.34, Si150 2.34", "H154": "Si145 1.62, Ge11 1.85"}, "loewdin_charges_e": {"Ge11": 0.17, "Si145": 0.27, "H154": -0.07, "mean of all atoms": 0.03}, "gap_eV": {"r²SCAN+rVV10": 0.71, "HSE06-D3(BJ)": 1.06}, "dipole_e_Å": 0.13}, {"state": "the path's start", "is": "a minimum", "energy_eV": -0.54, "lengths_Å": {"Si145–Ge15": 3.98, "H154–Ge11": 3.25, "Si145–H154": 1.49}, "other_bonds_since_the_reactants": "Ge16–H152 formed"}, {"state": "the saddle", "is": "a saddle", "energy_eV": -0.19, "lengths_Å": {"Si145–Ge15": 2.79, "H154–Ge11": 1.87, "Si145–H154": 1.71}, "angles_deg": {"H154–Si145–Ge15": 75, "Si145–H154–Ge11": 157}, "imaginary_wavenumber_per_cm": 125, "stiff_vibrations_per_cm": [1793, 2156, 2184, 2193, 2204, 2205, 2211], "bonded_neighbours_Å": {"Ge11": "H154 1.87, Ge27 2.43, Ge23 2.50, Ge12 2.58", "Ge15": "Ge27 2.43, Ge31 2.51, Ge16 2.52, Si145 2.79", "Si145": "H155 1.49, H154 1.71, Si150 2.35, Si146 2.36, Ge15 2.79", "H154": "Si145 1.71, Ge11 1.87"}, "loewdin_charges_e": {"Ge11": 0.1, "Ge15": -0.07, "Si145": 0.22, "H154": -0.07, "mean of all atoms": 0.03}, "gap_eV": {"r²SCAN+rVV10": 0.77, "HSE06-D3(BJ)": 1.12}, "dipole_e_Å": 0.05, "other_bonds_since_the_reactants": "Ge16–H152 formed"}, {"state": "the path's end", "is": "a minimum", "energy_eV": -1.75, "lengths_Å": {"Si145–Ge15": 2.38, "H154–Ge11": 1.54, "Si145–H154": 4.19}, "stiff_vibrations_per_cm": [2023, 2126, 2167, 2183, 2207, 2213, 2217, 2233], "bonded_neighbours_Å": {"Ge11": "H154 1.54, Ge27 2.46, Ge23 2.46, Ge12 2.58", "Ge15": "Si145 2.38, Ge31 2.45, Ge27 2.46, Ge16 2.51", "Si145": "H155 1.49, Si150 2.34, Si146 2.34, Ge15 2.38", "H154": "Ge11 1.54"}, "loewdin_charges_e": {"Ge11": 0.06, "Ge15": -0.01, "Si145": 0.14, "H154": -0.04, "mean of all atoms": 0.03}, "gap_eV": {"r²SCAN+rVV10": 0.75, "HSE06-D3(BJ)": 1.09}, "dipole_e_Å": 0.05}]}, "structures": {"about": "Positions in Å of the reacting groups and the atoms that hold them, with the vacuum along +z. The slab is periodic in its plane, so two bonded atoms may be printed a cell apart. The minima and saddles are r²SCAN+rVV10's.", "the path's start": "Ge11 8.98 8.01 14.92; Ge12 11.39 8.01 15.71; Ge15 8.61 12.01 15.75; Ge16 11.07 12.00 15.00; Ge23 8.09 5.88 14.13; Ge27 8.09 10.14 14.13; Ge31 8.10 13.87 14.12; Si145 10.32 10.07 18.77; Si146 11.86 8.42 19.39; H147 11.32 7.06 19.15; H148 13.15 8.59 18.67; H149 12.12 8.58 20.85; Si150 11.48 12.00 18.13; H151 12.75 12.17 18.87; H152 11.99 11.83 16.68; H153 10.71 13.27 18.14; H154 9.39 9.65 17.69; H155 9.50 10.47 19.95", "the saddle": "Ge11 8.91 8.12 15.16; Ge12 11.42 8.06 15.75; Ge15 8.67 11.81 15.41; Ge16 11.14 11.95 14.94; Ge23 8.09 5.94 14.23; Ge27 8.12 10.01 13.86; Ge31 8.06 13.91 14.17; Si145 8.73 10.41 17.82; Si146 8.88 8.56 19.28; H147 7.63 7.76 19.13; H148 10.03 7.71 18.88; H149 9.03 8.96 20.70; Si150 10.71 11.64 18.06; H151 11.66 11.30 19.15; H152 11.59 11.50 16.79; H153 10.39 13.10 18.09; H154 8.48 9.21 16.62; H155 7.62 11.23 18.37", "the path's end": "Ge11 8.80 7.97 15.37; Ge12 11.34 7.99 15.80; Ge15 8.71 12.00 15.27; Ge16 11.19 11.98 14.88; Ge23 8.12 5.95 14.14; Ge27 8.08 9.94 14.09; Ge31 8.06 14.01 14.03; Si145 8.11 12.09 17.57; Si146 5.92 11.29 17.69; H147 5.01 12.20 16.93; H148 5.88 9.95 17.03; H149 5.42 11.17 19.08; Si150 9.69 10.82 18.73; H151 9.48 9.38 18.45; H152 11.04 11.20 18.23; H153 9.64 11.05 20.19; H154 8.06 7.99 16.73; H155 8.18 13.52 18.02"}, "notes_on_the_results": {"doubts": ["The program warned of the lowest product in HSE06-D3(BJ) (dispersion reference change)."]}, "run_times": ["relaxations with the learned potential PET-MAD and D3(BJ) (144 atoms): 27 s on 8 vCPUs (AMD EPYC).", "r²SCAN+rVV10 relaxation in our DFT code, with the learned potential PET-MAD choosing the steps, 14 runs (144 to 157 atoms): 70 to 1,707 s each on 16 vCPUs (AMD EPYC, Intel Xeon).", "r²SCAN+rVV10 single point in our DFT code, with a search for lower electronic states, 13 runs (144 to 155 atoms): 153 to 1,168 s each on 16 vCPUs (AMD EPYC, AMD EPYC 9755, Intel Xeon).", "search for the step's paths with the learned potential PET-MAD and D3(BJ) (155 atoms): 4,168 s on 16 vCPUs (AMD EPYC).", "r²SCAN+rVV10 relaxation of a molecule in our DFT code, with the learned potential PET-MAD choosing the steps (11 atoms): 22 s on 8 vCPUs (AMD EPYC).", "r²SCAN+rVV10 single point of a molecule in our DFT code, with a search for lower electronic states (11 atoms): 31 s on 8 vCPUs (AMD EPYC).", "r²SCAN+rVV10 search for saddles and their ends in our DFT code, with the learned potential PET-MAD choosing the steps (155 atoms): 5,103 s on 16 vCPUs (AMD EPYC).", "search for the lowest product with the learned potential PET-MAD and D3(BJ) (155 atoms): 354 s on 16 vCPUs (Intel Xeon).", "rev-vdW-DF2 single point in our DFT code, with a search for lower electronic states, 2 runs (144 to 155 atoms): 159 to 320 s each on 16 vCPUs (AMD EPYC, Intel Xeon).", "RPBE single point in our DFT code, with a search for lower electronic states, 2 runs (144 to 155 atoms): 130 to 202 s each on 16 vCPUs (AMD EPYC).", "HSE06-D3(BJ) single point in our DFT code, with a search for lower electronic states (155 atoms): 45 s on one H100.", "rev-vdW-DF2 single point of a molecule in our DFT code, with a search for lower electronic states (11 atoms): 13 s on 8 vCPUs (AMD EPYC).", "RPBE single point of a molecule in our DFT code, with a search for lower electronic states (11 atoms): 8 s on 8 vCPUs (AMD EPYC).", "HSE06-D3(BJ) single point of a molecule in our DFT code, with a search for lower electronic states (11 atoms): 28 s on 8 vCPUs (AMD EPYC).", "HSE06-D3(BJ) single point in our DFT code, with a search for lower electronic states (144 atoms): 44 s on one H200.", "rev-vdW-DF2 single points on 3 structures in our DFT code, with a search for lower electronic states (155 atoms): 1,205 s on 16 vCPUs (Intel Xeon).", "RPBE single points on 3 structures in our DFT code, with a search for lower electronic states (155 atoms): 823 s on 16 vCPUs (Intel Xeon).", "a run of our DFT code that needed more memory (155 atoms): 485 s on 16 vCPUs (AMD EPYC).", "HSE06-D3(BJ) single points on 3 structures in our DFT code, with a search for lower electronic states (155 atoms): 118 s on one H100.", "r²SCAN+rVV10 force constants by finite differences in our DFT code, 4 runs (144 to 155 atoms): 954 to 6,351 s each on 16 vCPUs (AMD EPYC, Intel Xeon).", "r²SCAN+rVV10 force constants by finite differences in our DFT code (11 atoms): 328 s on 8 vCPUs (AMD EPYC)."]}